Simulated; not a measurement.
{"formula": "AlN", "space_group": "P6_3mc", "property": "piezoelectric response", "method": {"name": "r²SCAN, from the Berry phases and stresses of strained cells, the Born charges and the vibrations at Γ, at 0 K", "program": "dft", "known_error": "In our tests of r²SCAN on three crystals like wurtzite, d₃₃ was 2 to 20% from the measured one, and a soft crystal's coefficients, or those whose electrons' and atoms' parts largely cancel, can be much further off."}, "notes": ["The coefficients are the independent ones of one domain, in Voigt's notation, with x along a and y in the plane of a and b. e is for a held strain, and d for a free crystal.", "The remaining notes are on the crystal's structure and ground state.", "A crystal with this formula and space group has been made, but this one began from another, predicted structure, and needn't have the same arrangement of atoms.", "The gap in r²SCAN is typically 20 to 30% too narrow, by our tests."], "structure": {"cell": {"a": 3.097, "c": 10.034}, "sites": [["Al", "2a", 0, 0, 0], ["Al", "2b", "1/3", "2/3", 0.2489], ["N", "2a", 0, 0, 0.3105], ["N", "2b", "1/3", "2/3", 0.0605]], "relaxed_in": "r²SCAN", "starting_structure": "a calculated one from the Open Quantum Materials Database"}, "values": {"largest_longitudinal_e_C_per_m2": 0.99, "largest_longitudinal_d_pC_per_N": 2.8, "largest_shear_d_pC_per_N": 3.7, "size_of_hydrostatic_d_pC_per_N": 0.3, "largest_longitudinal_g_mV_m_per_N": 35.3, "largest_thickness_coupling_k2_percent": 2.9, "largest_shear_thickness_coupling_k2_percent": 2.8, "largest_clamped_film_e31f_C_per_m2": 0.64, "largest_harvesting_figure_GPa": 5.2, "e_C_per_m2": {"e15": 0.3, "e31": 0.43, "e33": -0.99}, "d_pC_per_N": {"d15": 2.5, "d31": 1.2, "d33": -2.8}, "elastic_constants_GPa": {"C11": 406, "C12": 144, "C13": 90.9, "C33": 435, "C44": 118}}, "ground_state": {"method": "r²SCAN", "program": "dft", "energy_above_hull_meV_per_atom": 13, "magnetic_order": "none"}, "notes_on_the_results": {"notes": ["The longitudinal e is largest in size along c, at −0.99 C/m². Of that, +0.57 comes from the electrons with the atoms held, and −1.56 from the atoms' shifts, to which the vibration at 647 cm⁻¹ (63% N and 37% Al, by kinetic energy) gives −1.44.", "A plate's most nearly longitudinal thickness vibration has a coupling k² of up to 2.9%, with the plate's normal along c. Along it, the static permittivity with the cell held is 8.5, and the stiffness against stretching is 435 GPa. A shear thickness vibration's k² is up to 2.8%, with the normal along any direction 34° from c. Its motion is along (x, y, z) = (0.88, 0.00, −0.47) if the normal lies between x and z, with an e of 0.57 C/m² in size and a stiffness at zero field of 156 GPa. The static permittivity along that normal is 8.3.", "In a film that its substrate holds in the plane, the transverse coefficient e₃₁,f, which is the charge on its faces for a stretch in the plane, is up to 0.64 C/m² in size, with the film's normal along c. With that normal, e₃₁,f is +0.64 C/m² for any stretch in the plane. Of the +0.64, −0.43 comes from the electrons with the atoms held, and +1.07 from the atoms' shifts, to which the vibration at 647 cm⁻¹ (63% N and 37% Al, by kinetic energy) gives +0.99. The harvesting figure e₃₁,f²/ε is up to 5.2 GPa, with the normal along c, where the film's relative permittivity is 8.8.", "In size, the largest longitudinal d is 2.8 pC/N, along c. The largest voltage coefficient g of a plate with electrodes on its faces, which is d over the free crystal's permittivity, both along its normal, is 35.3 mV m/N, along c. The largest shear coefficient of any cut is 3.7 pC/N in size, with the field along any direction 31° from c, and the shear in a plane that contains the field. The hydrostatic coefficient, which is the polarisation that an equal pressure on all sides gives, is 0.3 pC/N in size. For a field along the polar axis, in whichever sense gives the larger result, the least of the three principal strain coefficients is −1.2 pC/N.", "The remaining notes are on the crystal's structure and ground state.", "The crystal lies 13 meV per atom above another structure of this formula, a measured one (COD 9008860) in space group P6_3mc too but with its atoms arranged differently."]}, "run_times": {"this_property": ["r²SCAN DFPT Γ-point phonons, permittivity and Born charges with their ground state (8 atoms, 192 k-points, 192-point k-mesh for the density and further k-points of its own for the field's response): 11 s on 16 vCPUs (AMD EPYC).", "r²SCAN single point with Berry-phase polarisation, 5 runs (8 atoms, 192 k-points): 6 to 11 s each on 4 vCPUs (AMD EPYC), summing to 39 s.", "Together these used 5.5 vCPU-minutes."]}}